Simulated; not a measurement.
{"formula": "Na3P", "space_group": "P6_3/mmc", "property": "lattice thermal conductivity", "of": {"temperature_K": 300}, "method": {"name": "harmonic phonons by finite displacements in r²SCAN", "program": "Our DFT code for the forces and phonopy 4.13 for the interpolation, with our own scripts for the force constants and sums", "known_error": "In our tests of r²SCAN, 11 of 136 crystals with a measured structure had an imaginary mode, and in 7 crystals whose lowest mode was at 20i to 73i cm⁻¹, VASP's lay within 9 cm⁻¹ of it."}, "caution": "Some of these results are doubtful; see the notes after them.", "structure": {"cell": {"a": 4.928, "c": 8.775}, "sites": [["Na", "2b", 0, 0, 0.25], ["Na", "4f", "1/3", "2/3", 0.5804], ["P", "2c", "1/3", "2/3", 0.25]], "relaxed_in": "r²SCAN", "starting_structure": "a measured one from the Crystallography Open Database"}, "values": {"conductivity_W_per_m_K": null}, "ground_state": {"method": "r²SCAN", "program": "our DFT code", "energy_above_hull_meV_per_atom": 0, "magnetic_order": "none"}, "notes_on_the_results": {"notes": ["No conductivity was calculated, since the Boltzmann equation needs every phonon to be real.", "There are imaginary modes at 1 of the 5 wavevectors that were calculated. The lowest calculated mode is 26i cm⁻¹ at K. It has 100% of its kinetic energy on Na. Na moves furthest. So the crystal would distort at 0 K, unless zero-point motion prevents it. Heat can make such a structure stable, which harmonic phonons can't show.", "The remaining notes are on the crystal's structure and ground state.", "At its size, the gap in r²SCAN is typically 20 to 40% too narrow, by our tests, and can be under half the real one."]}, "run_times": {"this_property": ["Our DFT code, r²SCAN single point, 2 runs (8 atoms): 13 s (600 k-points) and 14 s (375 k-points) on 4 vCPUs (AMD EPYC).", "Our DFT code, r²SCAN single point, 20 runs: from 16 s (8 atoms, 600 k-points) to 34 s (16 atoms, 300 k-points) on 16 vCPUs, summing to 8.5 min.", "Our DFT code, r²SCAN DFPT permittivity and Born charges with their ground state (8 atoms, 196 k-points, 405-point k-mesh for the density and further k-points of its own for the field's response): 22 s on 16 vCPUs (AMD EPYC).", "phonopy, phonon spectrum and thermal properties from given force constants (8 atoms): 2 s on 4 vCPUs (Intel Xeon).", "phonopy, phonon density of states from given force constants (8 atoms): 1 s on 4 vCPUs (Intel Xeon).", "Together these used 2.4 vCPU-hours."]}}